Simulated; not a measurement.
{"formula": "Cu(NO3)2", "space_group": "Pmn2_1", "property": "band gap and magnetic moments under pressure", "method": {"name": "r²SCAN, from cells of slightly less and more volume with the shape and atoms relaxed, at 0 K", "program": "dft", "known_error": "In our tests of r²SCAN on nine mostly stiff crystals without moments, the gap's dE/d ln V was on average 1.0 eV from the measured one and its dE/dP 7 meV per GPa, though a soft crystal's error per GPa can be many times that, and those tests say nothing of a magnet's slopes."}, "notes": ["The remaining notes are on the crystal's structure and ground state.", "r²SCAN can choose the wrong magnetic order, or give one to a crystal that really has none."], "caution": "Some of these results are doubtful; see the notes after them.", "values": {"gap_slope_with_pressure_meV_per_GPa": -34.4, "gap_slope_with_log_volume_eV": 0.55, "least_direct_gap_slope_with_log_volume_eV": 0.53, "log_moment_slope_with_log_volume": 0.01, "hydrostatic_bulk_modulus_GPa": 15.9}, "structure": {"cell": {"a": 11.124, "b": 5.077, "c": 8.361}, "sites": [["Cu", "4b", 0.249, 0.2259, 0], ["N", "2a", 0, 0.2296, 0.0412], ["N", "2a", 0, 0.7812, 0.4735], ["N", "4b", 0.2105, 0.23, 0.67], ["O", "2a", 0, 0.0483, 0.9463], ["O", "2a", 0, 0.6658, 0.6002], ["O", "4b", 0.0962, 0.332, 0.0951], ["O", "4b", 0.096, 0.8489, 0.401], ["O", "4b", 0.2015, 0.3799, 0.7896], ["O", "4b", 0.2118, 0.3202, 0.5339], ["O", "4b", 0.2182, 0.9838, 0.6949]], "relaxed_in": "r²SCAN", "starting_structure": "a calculated one from the Materials Project"}, "ground_state": {"method": "r²SCAN", "program": "dft", "energy_above_hull_meV_per_atom": 0, "band_gap_eV": 1.41, "magnetic_order": "antiferromagnetic"}, "notes_on_the_results": {"notes": ["With 2% less and more volume (steps of 0.02 in ln V), and the shape and atoms relaxed, in the same magnetic order, the pressure changes by +0.33 and −0.30 GPa, which is a bulk modulus of 15.9 GPa. Each 1% of volume changes a by 0.24%, b by 0.24% and c by 0.52%.", "The r²SCAN gap changes by −11 meV when squeezed and by +11 meV when stretched, so dE/d ln V is 0.55 eV and dE/dP is −34.4 meV per GPa.", "The least direct gap changes by −10 meV when squeezed and by +11 meV when stretched, so its dE/d ln V is 0.53 eV and its dE/dP is −33.0 meV per GPa.", "The integral of the spin density's size, which is 0.12 μB per atom, changes by −0.01% when squeezed and by +0.02% when stretched, so d ln m/d ln V is 0.01.", "A slope of under 1 eV in the volume is within the method's error, so even its sign is unsure.", "The remaining notes are on the crystal's structure and ground state.", "Without a U, the gap in r²SCAN of a compound with moments on an open d shell can be several times too narrow."]}, "run_times": {"this_property": ["r²SCAN relaxation in a fixed cell, 8 runs (36 atoms, 96 k-points, spin-polarised): from 1.7 min (3 steps) to 4.0 min (7 steps) on 16 vCPUs (AMD EPYC), summing to 21 min.", "r²SCAN single point with band energies, 3 runs (36 atoms, 96 k-points, spin-polarised): from 62 s (bands at 28 k-points) to 87 s (bands at 63 k-points) on 16 vCPUs (AMD EPYC), summing to 3.8 min.", "Together these used 6.7 vCPU-hours."]}}